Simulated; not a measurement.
{"material": "amorphous B₀.₆Nb₀.₄O₁.₉ on InGaSb₂", "family": "amorphous insulators on silicon, germanium and other cubic channels", "design": {"channel": "InGaSb2", "host": "B", "guest": "Nb", "share": 0.4, "nitrogen": 0}, "what": "one periodic stack of amorphous B₀.₆Nb₀.₄O₁.₉ and InGaSb₂(001), with two interfaces", "formula": "Ga24In24Nb25B37O130Sb40", "method": "A stack is periodic, with two abrupt interfaces on InGaSb₂(001), and has no native oxide, interlayer, hydrogen or fixed charge. Both of the channel's faces end in Ga and In. The insulator has just enough extra anions to take the electrons of the faces' cut bonds. The channel is an unstrained, ordered cell of eight atoms, and not a random alloy. The insulator was melted and quenched between the faces by the learned potential PET-MAD, with every mass set to 25 u, under restraints that keep the channel whole, its back bonds free of anions, the anions apart and the film unpolarised. Then r²SCAN relaxed it for up to about eight steps at one k-point, with the channel's inner planes held, and lined up the two sides by the potentials at their atoms. The insulator's edges are medians over 6 cells of the glass alone, which PET-MAD quenched and r²SCAN relaxed. They are from PBE0 with 1/ε∞ of exact exchange, in one snapshot of PET-MAD's zero-point and 300 K vibrations. The channel's edges are HSE06's at r²SCAN's lattice, with the valence edge raised as spin–orbit coupling raises r²SCAN's. The code is our DFT code, but for the channel's lattice and spin–orbit shift and the glass's ε∞, which are VASP's.", "check_against_measurements": {"summary": "This method failed its check, against internal photoemission from one group on 12 channels and photoemission from seven groups on silicon. Between channels, a change in the insulator's conduction edge over the channel's valence edge was 0.68 eV off (root mean square), where 0.5 was allowed and predicting no change gives 0.70. A change of insulator was 0.69 eV off for electrons, against 0.64, and 0.87 for holes, against 0.92. Without silica, both were about twice as far off as predicting no change. Against internal photoemission, the conduction edges of insulators other than silica lay 0.5 eV too low on silicon, on average, and 0.5 eV too high on germanium. Barriers for holes were 0.7 eV too high on average, and Al₂O₃'s and HfO₂'s on silicon 0.9 to 2.3 eV too high. Nine of the alloy channels weren't compared, SiGe among them. The channel's gap, which the barrier for electrons subtracts, is unchecked, as are the density, the permittivity and the bonds.", "properties": {}}, "caveats": ["The potential feels no long-range field, and it sets where the ions near the interface end up, and so the interface's dipole. Melting eight pairs again in r²SCAN moved their mean barriers by up to 0.7 eV, and the standard errors leave that out.", "A stack has a gap if r²SCAN gives it over 0.3 eV at its one k-point. The others are averaged in, and the mean is unsound if they are the majority.", "By our own rule, a cell is partly crystallised if its cations' strongest Bragg peak is over half a perfect crystal's. Glassy ones have 0.15 to 0.4 of it, and some lie between.", "The hybrid's gaps of these glasses can miss those of real films by about 2 eV either way. Silica's is 9.9 eV against a measured 8.9 (Afanas'ev and Stesmans, 2000)."], "caution": "Some of these results are doubtful; see the notes after them.", "this_stack": {"electron_barrier_ev": 1.618, "hole_barrier_ev": 4.513, "r2scan_gap_at_one_k_point_ev": 0.783}, "mean_of_all_stacks": {"electron_barrier_ev": 1.807, "hole_barrier_ev": 4.324, "percent_with_a_gap": 90.0}, "partly_crystallised": false, "strongest_bragg_peak_of_the_cations": 0.123, "mean_atom_of_the_channel_faces": {"bonds_to_insulator_anions": 2.312, "bonds_to_insulator_cations": 0.0, "bonds_along_the_face": 0.0, "share_with_under_four_bonds": 0.0}, "largest_force_left_ev_angstrom": 0.416, "quench_ps": 14.4, "structure_from_learned_potential": {"lattice_angstrom": [[12.697, 0.0, 0.0], [0.0, 12.697, 0.0], [0.0, 0.0, 37.099]], "sites_fractional": [["Ga", 0.961, 0.9768, 0.4344], ["In", 0.2372, 0.2524, 0.4303], ["Ga", 0.0264, 0.5909, 0.4334], ["In", 0.245, 0.7309, 0.4132], ["Ga", 0.5023, 0.0635, 0.4293], ["In", 0.7391, 0.2048, 0.4307], ["Ga", 0.5247, 0.4908, 0.4198], ["In", 0.7528, 0.7793, 0.4221], ["Sb", 0.1023, 0.389, 0.3922], ["Sb", 0.3711, 0.1386, 0.3817], ["Sb", 0.1061, 0.8812, 0.3879], ["Sb", 0.396, 0.6105, 0.379], ["Sb", 0.6256, 0.3479, 0.3835], ["Sb", 0.8831, 0.1106, 0.3837], ["Sb", 0.5957, 0.8914, 0.3875], ["Sb", 0.8798, 0.632, 0.383], ["Ga", 0.0042, 0.2535, 0.3455], ["In", 0.2474, 0.9977, 0.3428], ["Ga", 0.0019, 0.7535, 0.3418], ["In", 0.2411, 0.4882, 0.3434], ["Ga", 0.4972, 0.2479, 0.3404], ["In", 0.7426, 0.993, 0.3423], ["Ga", 0.5058, 0.7527, 0.3422], ["In", 0.7456, 0.4915, 0.3431], ["Sb", 0.1164, 0.125, 0.2995], ["Sb", 0.3836, 0.375, 0.2995], ["Sb", 0.1164, 0.625, 0.2995], ["Sb", 0.3836, 0.875, 0.2995], ["Sb", 0.6164, 0.125, 0.2995], ["Sb", 0.8836, 0.375, 0.2995], ["Sb", 0.6164, 0.625, 0.2995], ["Sb", 0.8836, 0.875, 0.2995], ["Ga", 0.0, 0.0, 0.2567], ["In", 0.25, 0.25, 0.2567], ["Ga", 0.0, 0.5, 0.2567], ["In", 0.25, 0.75, 0.2567], ["Ga", 0.5, 0.0, 0.2567], ["In", 0.75, 0.25, 0.2567], ["Ga", 0.5, 0.5, 0.2567], ["In", 0.75, 0.75, 0.2567], ["Sb", 0.1164, 0.375, 0.2139], ["Sb", 0.3836, 0.125, 0.2139], ["Sb", 0.1164, 0.875, 0.2139], ["Sb", 0.3836, 0.625, 0.2139], ["Sb", 0.6164, 0.375, 0.2139], ["Sb", 0.8836, 0.125, 0.2139], ["Sb", 0.6164, 0.875, 0.2139], ["Sb", 0.8836, 0.625, 0.2139], ["Ga", 0.0, 0.25, 0.1711], ["In", 0.25, 0.0, 0.1711], ["Ga", 0.0, 0.75, 0.1711], ["In", 0.25, 0.5, 0.1711], ["Ga", 0.5, 0.25, 0.1711], ["In", 0.75, 0.0, 0.1711], ["Ga", 0.5, 0.75, 0.1711], ["In", 0.75, 0.5, 0.1711], ["Sb", 0.1164, 0.125, 0.1283], ["Sb", 0.3836, 0.375, 0.1283], ["Sb", 0.1164, 0.625, 0.1283], ["Sb", 0.3836, 0.875, 0.1283], ["Sb", 0.6164, 0.125, 0.1283], ["Sb", 0.8836, 0.375, 0.1283], ["Sb", 0.6164, 0.625, 0.1283], ["Sb", 0.8836, 0.875, 0.1283], ["Ga", 0.9917, 0.0051, 0.0864], ["In", 0.2582, 0.2435, 0.0867], ["Ga", 0.9976, 0.5, 0.0865], ["In", 0.2493, 0.7478, 0.0842], ["Ga", 0.4989, 0.0013, 0.0902], ["In", 0.751, 0.2522, 0.0838], ["Ga", 0.4923, 0.5041, 0.0854], ["In", 0.7615, 0.7375, 0.0858], ["Sb", 0.1261, 0.3804, 0.0502], ["Sb", 0.4005, 0.1254, 0.0481], ["Sb", 0.1134, 0.8843, 0.0462], ["Sb", 0.3707, 0.6149, 0.0388], ["Sb", 0.6045, 0.375, 0.0438], ["Sb", 0.8865, 0.1269, 0.0397], ["Sb", 0.6149, 0.8716, 0.0531], ["Sb", 0.8902, 0.6191, 0.0382], ["Ga", 0.0626, 0.226, 0.0089], ["In", 0.2638, 0.0015, 0.0062], ["Ga", 0.9892, 0.7769, 0.0028], ["In", 0.2289, 0.4896, 0.9928], ["Ga", 0.542, 0.22, 0.9968], ["In", 0.7069, 0.0202, 0.008], ["Ga", 0.4825, 0.7722, 0.011], ["In", 0.7418, 0.4907, 0.0], ["O", 0.2914, 0.0289, 0.8655], ["O", 0.5622, 0.8209, 0.5271], ["B", 0.6033, 0.6599, 0.6764], ["O", 0.3584, 0.6006, 0.8852], ["B", 0.2823, 0.1921, 0.7055], ["O", 0.7035, 0.1632, 0.7752], ["O", 0.1901, 0.6392, 0.5763], ["O", 0.8219, 0.0467, 0.9273], ["O", 0.41, 0.0846, 0.8025], ["O", 0.5402, 0.261, 0.7462], ["O", 0.8373, 0.4174, 0.7117], ["O", 0.9776, 0.6966, 0.4619], ["O", 0.7607, 0.4022, 0.9487], ["Nb", 0.3881, 0.8885, 0.868], ["O", 0.5817, 0.7521, 0.6602], ["O", 0.0648, 0.8642, 0.9033], ["O", 0.7847, 0.2979, 0.8249], ["B", 0.0243, 0.4679, 0.9427], ["O", 0.3478, 0.072, 0.9606], ["Nb", 0.4123, 0.5222, 0.5155], ["O", 0.7421, 0.6862, 0.5432], ["B", 0.8732, 0.4929, 0.8615], ["Nb", 0.4766, 0.8238, 0.6292], ["O", 0.3035, 0.503, 0.9351], ["O", 0.1402, 0.1479, 0.4552], ["B", 0.407, 0.9218, 0.4791], ["O", 0.2282, 0.0055, 0.769], ["Nb", 0.3599, 0.1483, 0.8423], ["Nb", 0.3362, 0.6841, 0.7653], ["B", 0.2784, 0.5795, 0.9092], ["O", 0.9778, 0.0687, 0.4707], ["O", 0.7903, 0.3978, 0.7718], ["O", 0.7309, 0.7342, 0.7767], ["Nb", 0.062, 0.7381, 0.7863], ["B", 0.7734, 0.7101, 0.7005], ["O", 0.6784, 0.0199, 0.7257], ["O", 0.5824, 0.864, 0.7711], ["Nb", 0.3529, 0.9563, 0.7724], ["Nb", 0.1377, 0.9742, 0.8774], ["O", 0.0591, 0.9881, 0.8347], ["O", 0.5681, 0.8578, 0.5946], ["O", 0.0313, 0.2544, 0.9632], ["B", 0.7923, 0.8373, 0.9676], ["B", 0.689, 0.3154, 0.9467], ["O", 0.7021, 0.637, 0.6899], ["O", 0.8774, 0.684, 0.7056], ["B", 0.2261, 0.6276, 0.4792], ["B", 0.4345, 0.3636, 0.8045], ["O", 0.2488, 0.8499, 0.8866], ["O", 0.8808, 0.86, 0.9851], ["O", 0.6002, 0.2165, 0.8449], ["O", 0.4714, 0.6604, 0.4845], ["B", 0.2254, 0.6567, 0.5414], ["O", 0.1838, 0.377, 0.8275], ["O", 0.5803, 0.4377, 0.859], ["O", 0.2213, 0.8877, 0.9606], ["O", 0.3089, 0.7343, 0.9488], ["Nb", 0.9633, 0.0088, 0.792], ["B", 0.6536, 0.702, 0.964], ["B", 0.9228, 0.6315, 0.7329], ["O", 0.4884, 0.0449, 0.5614], ["O", 0.0163, 0.0931, 0.7562], ["O", 0.5587, 0.1502, 0.6855], ["O", 0.4687, 0.9554, 0.6568], ["B", 0.8069, 0.3881, 0.8084], ["O", 0.4689, 0.6843, 0.7839], ["O", 0.8782, 0.0991, 0.817], ["O", 0.8232, 0.4434, 0.8897], ["Nb", 0.6125, 0.6928, 0.5174], ["O", 0.493, 0.4542, 0.8032], ["O", 0.4336, 0.9475, 0.9168], ["B", 0.14, 0.2672, 0.8307], ["B", 0.7039, 0.5806, 0.4559], ["O", 0.0555, 0.567, 0.8135], ["B", 0.8482, 0.3099, 0.713], ["O", 0.5324, 0.6298, 0.9103], ["B", 0.725, 0.0024, 0.9317], ["O", 0.4521, 0.7552, 0.8738], ["O", 0.7016, 0.6819, 0.4724], ["O", 0.4488, 0.1634, 0.8899], ["O", 0.6764, 0.2613, 0.9771], ["O", 0.7561, 0.7354, 0.9632], ["O", 0.0831, 0.2571, 0.8624], ["O", 0.4033, 0.3712, 0.5119], ["O", 0.919, 0.4153, 0.492], ["B", 0.4466, 0.6607, 0.8903], ["Nb", 0.1593, 0.7694, 0.9278], ["O", 0.2974, 0.7193, 0.4681], ["Nb", 0.156, 0.47, 0.792], ["O", 0.1042, 0.0808, 0.9062], ["B", 0.3099, 0.8264, 0.967], ["Nb", 0.0598, 0.2504, 0.9128], ["B", 0.8395, 0.1301, 0.9036], ["O", 0.1098, 0.3957, 0.7521], ["O", 0.0316, 0.8717, 0.7754], ["O", 0.7661, 0.5028, 0.4696], ["O", 0.1861, 0.2122, 0.72], ["O", 0.3592, 0.878, 0.8181], ["O", 0.5689, 0.758, 0.9717], ["O", 0.6075, 0.5922, 0.8246], ["O", 0.2767, 0.5446, 0.7866], ["B", 0.9181, 0.773, 0.4754], ["O", 0.9897, 0.7253, 0.8325], ["O", 0.7656, 0.244, 0.7062], ["O", 0.9154, 0.4941, 0.9447], ["O", 0.4402, 0.8316, 0.46], ["O", 0.2325, 0.1988, 0.8292], ["O", 0.3761, 0.2318, 0.7187], ["O", 1.0, 0.2572, 0.4754], ["O", 0.4873, 0.4876, 0.9502], ["B", 0.9059, 0.3106, 0.4793], ["O", 0.7702, 0.1438, 0.8769], ["O", 0.6423, 0.5903, 0.9591], ["O", 0.3373, 0.6567, 0.5416], ["O", 0.3599, 0.7645, 0.6701], ["Nb", 0.0679, 0.2393, 0.7489], ["O", 0.7229, 0.9192, 0.9574], ["O", 0.4171, 0.0173, 0.465], ["O", 0.0671, 0.7334, 0.9639], ["Nb", 0.2966, 0.2224, 0.9627], ["O", 0.5642, 0.0748, 0.9835], ["O", 0.4341, 0.6668, 0.6155], ["B", 0.55, 0.5669, 0.9392], ["O", 0.1685, 0.6577, 0.5111], ["O", 0.9439, 0.2696, 0.7231], ["O", 0.3764, 0.8593, 0.9937], ["O", 0.385, 0.3291, 0.7734], ["O", 0.6374, 0.8296, 0.8397], ["O", 0.3086, 0.3467, 0.9877], ["O", 0.2043, 0.7317, 0.7911], ["O", 0.3807, 0.3004, 0.4512], ["O", 0.3706, 0.9053, 0.5134], ["B", 0.4344, 0.2758, 0.7463], ["O", 0.4367, 0.0161, 0.7318], ["O", 0.644, 0.5733, 0.4265], ["O", 0.5162, 0.9651, 0.8544], ["O", 0.3692, 0.8682, 0.5955], ["Nb", 0.4404, 0.0678, 0.6858], ["Nb", 0.7135, 0.8934, 0.7492], ["B", 0.4213, 0.365, 0.4752], ["B", 0.8509, 0.4973, 0.4936], ["Nb", 0.733, 0.154, 0.8279], ["O", 0.7448, 0.8122, 0.7083], ["Nb", 0.6545, 0.1716, 0.7288], ["O", 0.8735, 0.5563, 0.7532], ["O", 0.8089, 0.2744, 0.4733], ["O", 0.219, 0.2481, 0.9226], ["O", 0.8501, 0.472, 0.8266], ["B", 0.4047, 0.7358, 0.4719], ["O", 0.0751, 0.2469, 0.7984], ["O", 0.1916, 0.1575, 0.9963], ["O", 0.165, 0.6103, 0.4456], ["O", 0.184, 0.6295, 0.9076], ["O", 0.9442, 0.5728, 0.8673], ["O", 0.6778, 0.0097, 0.8268], ["O", 0.5473, 0.5766, 0.538], ["O", 0.4856, 0.4537, 0.4667], ["O", 0.8835, 0.8586, 0.4534], ["Nb", 0.4861, 0.0724, 0.934], ["O", 0.6249, 0.1057, 0.4463], ["B", 0.8333, 0.6762, 0.5232], ["O", 0.3738, 0.4776, 0.568], ["B", 0.8374, 0.4475, 0.9257], ["B", 0.6104, 0.9377, 0.8403], ["O", 0.3316, 0.6082, 0.7218], ["O", 0.4155, 0.3769, 0.9049], ["O", 0.0218, 0.6616, 0.7447], ["O", 0.6364, 0.3, 0.9153], ["O", 0.0511, 0.4021, 0.9146], ["B", 0.4026, 0.451, 0.9291], ["O", 0.8753, 0.7672, 0.5094], ["O", 0.6323, 0.0374, 0.9192], ["O", 0.3395, 0.8206, 0.747], ["O", 0.5243, 0.586, 0.6811], ["Nb", 0.3248, 0.588, 0.5938], ["Nb", 0.5359, 0.3053, 0.8779], ["O", 0.4557, 0.229, 0.9563], ["B", 0.8321, 0.461, 0.7455], ["O", 0.2915, 0.5375, 0.4873], ["O", 0.4208, 0.3053, 0.8356], ["Nb", 0.3805, 0.6273, 0.6733], ["B", 0.5605, 0.4964, 0.8286], ["O", 0.2981, 0.122, 0.6782], ["O", 0.2904, 0.5445, 0.6429], ["O", 0.8729, 0.5777, 0.5168], ["Nb", 0.6114, 0.7325, 0.8023], ["O", 0.8372, 0.9375, 0.7732], ["Nb", 0.4578, 0.9154, 0.5561], ["B", 0.0398, 0.1578, 0.4668], ["O", 0.9194, 0.1977, 0.908], ["O", 0.0858, 0.5057, 0.9686], ["B", 0.9942, 0.6197, 0.8391]]}, "structure_after_r2scan": {"lattice_angstrom": [[12.697, 0.0, 0.0], [0.0, 12.697, 0.0], [0.0, 0.0, 37.099]], "sites_fractional": [["Ga", 0.9618, 0.9972, 0.4271], ["In", 0.2345, 0.262, 0.425], ["Ga", 0.0105, 0.6322, 0.4459], ["In", 0.2329, 0.7281, 0.414], ["Ga", 0.506, 0.0596, 0.426], ["In", 0.7348, 0.2072, 0.4285], ["Ga", 0.5111, 0.4925, 0.4163], ["In", 0.752, 0.7907, 0.4176], ["Sb", 0.0912, 0.3918, 0.3892], ["Sb", 0.3714, 0.1414, 0.3811], ["Sb", 0.1078, 0.886, 0.3871], ["Sb", 0.383, 0.6132, 0.3779], ["Sb", 0.6181, 0.3479, 0.3833], ["Sb", 0.8788, 0.1245, 0.379], ["Sb", 0.5902, 0.8912, 0.3841], ["Sb", 0.8871, 0.6343, 0.3876], ["Ga", 0.009, 0.2564, 0.3425], ["In", 0.2499, 0.9995, 0.3424], ["Ga", 0.0046, 0.7554, 0.3422], ["In", 0.2353, 0.4828, 0.342], ["Ga", 0.4957, 0.2465, 0.3389], ["In", 0.7424, 0.9934, 0.3413], ["Ga", 0.5012, 0.7495, 0.3409], ["In", 0.7454, 0.4907, 0.3448], ["Sb", 0.1164, 0.125, 0.2995], ["Sb", 0.3836, 0.375, 0.2995], ["Sb", 0.1164, 0.625, 0.2995], ["Sb", 0.3836, 0.875, 0.2995], ["Sb", 0.6164, 0.125, 0.2995], ["Sb", 0.8836, 0.375, 0.2995], ["Sb", 0.6164, 0.625, 0.2995], ["Sb", 0.8836, 0.875, 0.2995], ["Ga", 0.0, 0.0, 0.2567], ["In", 0.25, 0.25, 0.2567], ["Ga", 0.0, 0.5, 0.2567], ["In", 0.25, 0.75, 0.2567], ["Ga", 0.5, 0.0, 0.2567], ["In", 0.75, 0.25, 0.2567], ["Ga", 0.5, 0.5, 0.2567], ["In", 0.75, 0.75, 0.2567], ["Sb", 0.1164, 0.375, 0.2139], ["Sb", 0.3836, 0.125, 0.2139], ["Sb", 0.1164, 0.875, 0.2139], ["Sb", 0.3836, 0.625, 0.2139], ["Sb", 0.6164, 0.375, 0.2139], ["Sb", 0.8836, 0.125, 0.2139], ["Sb", 0.6164, 0.875, 0.2139], ["Sb", 0.8836, 0.625, 0.2139], ["Ga", 0.0, 0.25, 0.1711], ["In", 0.25, 0.0, 0.1711], ["Ga", 0.0, 0.75, 0.1711], ["In", 0.25, 0.5, 0.1711], ["Ga", 0.5, 0.25, 0.1711], ["In", 0.75, 0.0, 0.1711], ["Ga", 0.5, 0.75, 0.1711], ["In", 0.75, 0.5, 0.1711], ["Sb", 0.1164, 0.125, 0.1283], ["Sb", 0.3836, 0.375, 0.1283], ["Sb", 0.1164, 0.625, 0.1283], ["Sb", 0.3836, 0.875, 0.1283], ["Sb", 0.6164, 0.125, 0.1283], ["Sb", 0.8836, 0.375, 0.1283], ["Sb", 0.6164, 0.625, 0.1283], ["Sb", 0.8836, 0.875, 0.1283], ["Ga", 0.9933, 0.0037, 0.0859], ["In", 0.2554, 0.2468, 0.0865], ["Ga", 0.9992, 0.4985, 0.0865], ["In", 0.2488, 0.7487, 0.0841], ["Ga", 0.4993, 0.0015, 0.0903], ["In", 0.7529, 0.2513, 0.0842], ["Ga", 0.4911, 0.5052, 0.0862], ["In", 0.7618, 0.7382, 0.0862], ["Sb", 0.1218, 0.3776, 0.047], ["Sb", 0.3981, 0.1244, 0.0467], ["Sb", 0.1141, 0.884, 0.044], ["Sb", 0.3731, 0.6169, 0.0384], ["Sb", 0.6026, 0.3745, 0.0448], ["Sb", 0.8876, 0.1264, 0.0384], ["Sb", 0.6149, 0.8719, 0.0526], ["Sb", 0.8931, 0.6222, 0.0383], ["Ga", 0.0575, 0.2228, 0.005], ["In", 0.2643, 0.9997, 0.0039], ["Ga", 0.9902, 0.7755, 0.0004], ["In", 0.2351, 0.4902, 0.9935], ["Ga", 0.5398, 0.2224, 0.9986], ["In", 0.7099, 0.0191, 0.0086], ["Ga", 0.4844, 0.7736, 0.01], ["In", 0.7403, 0.4963, 0.0044], ["O", 0.301, 0.0273, 0.8618], ["O", 0.5742, 0.8171, 0.525], ["B", 0.6149, 0.682, 0.6772], ["O", 0.3634, 0.5959, 0.8826], ["B", 0.2856, 0.2037, 0.7047], ["O", 0.715, 0.1897, 0.7757], ["O", 0.2001, 0.646, 0.5787], ["O", 0.8257, 0.0583, 0.9286], ["O", 0.4115, 0.0936, 0.7942], ["O", 0.5426, 0.2718, 0.747], ["O", 0.8488, 0.4195, 0.7171], ["O", 0.0086, 0.7695, 0.4604], ["O", 0.7661, 0.4031, 0.9534], ["Nb", 0.4027, 0.89, 0.8687], ["O", 0.5905, 0.7709, 0.6593], ["O", 0.0787, 0.8598, 0.8978], ["O", 0.8033, 0.2996, 0.8322], ["B", 0.03, 0.466, 0.9408], ["O", 0.3505, 0.0703, 0.9568], ["Nb", 0.4139, 0.5226, 0.5145], ["O", 0.7559, 0.6685, 0.5322], ["B", 0.8697, 0.5067, 0.8668], ["Nb", 0.4824, 0.8344, 0.6272], ["O", 0.3092, 0.5041, 0.9337], ["O", 0.1428, 0.1548, 0.451], ["B", 0.4111, 0.915, 0.4749], ["O", 0.2324, 0.9926, 0.7718], ["Nb", 0.3846, 0.1408, 0.8401], ["Nb", 0.3315, 0.6839, 0.7649], ["B", 0.2837, 0.5776, 0.9072], ["O", 0.9778, 0.0813, 0.4656], ["O", 0.8117, 0.3912, 0.7776], ["O", 0.7115, 0.7559, 0.7922], ["Nb", 0.0641, 0.7461, 0.7899], ["B", 0.7715, 0.7346, 0.711], ["O", 0.6713, 0.0331, 0.735], ["O", 0.5597, 0.8694, 0.7753], ["Nb", 0.3608, 0.9526, 0.7717], ["Nb", 0.1497, 0.9749, 0.8738], ["O", 0.0655, 0.987, 0.8319], ["O", 0.5747, 0.8645, 0.5923], ["O", 0.028, 0.2443, 0.9583], ["B", 0.7954, 0.8411, 0.9653], ["B", 0.6944, 0.3167, 0.9497], ["O", 0.7123, 0.6642, 0.6926], ["O", 0.875, 0.7133, 0.7198], ["B", 0.2225, 0.6277, 0.4813], ["B", 0.4415, 0.3679, 0.8051], ["O", 0.265, 0.8516, 0.8836], ["O", 0.8863, 0.8622, 0.9813], ["O", 0.6257, 0.2127, 0.8499], ["O", 0.4697, 0.6588, 0.483], ["B", 0.2311, 0.6609, 0.5432], ["O", 0.1864, 0.3777, 0.8231], ["O", 0.5893, 0.4368, 0.8581], ["O", 0.226, 0.8869, 0.957], ["O", 0.3161, 0.7341, 0.946], ["Nb", 0.9716, 0.0137, 0.79], ["B", 0.6555, 0.707, 0.9634], ["B", 0.9158, 0.6399, 0.7419], ["O", 0.4907, 0.0427, 0.5549], ["O", 0.0267, 0.0867, 0.7506], ["O", 0.5645, 0.1519, 0.6875], ["O", 0.4676, 0.9724, 0.651], ["B", 0.8219, 0.3898, 0.8145], ["O", 0.4597, 0.6829, 0.7861], ["O", 0.8954, 0.1223, 0.8076], ["O", 0.8179, 0.456, 0.8942], ["Nb", 0.6162, 0.6873, 0.5131], ["O", 0.4857, 0.4663, 0.8063], ["O", 0.4501, 0.9481, 0.9136], ["B", 0.1615, 0.2628, 0.8292], ["B", 0.6911, 0.5852, 0.4484], ["O", 0.0568, 0.5745, 0.8233], ["B", 0.8539, 0.3114, 0.7145], ["O", 0.5313, 0.6297, 0.9119], ["B", 0.7297, 0.0107, 0.9316], ["O", 0.459, 0.7488, 0.8711], ["O", 0.6911, 0.6855, 0.4653], ["O", 0.4582, 0.1733, 0.8902], ["O", 0.6773, 0.2573, 0.9784], ["O", 0.7578, 0.7399, 0.9604], ["O", 0.0945, 0.2534, 0.8586], ["O", 0.4051, 0.3722, 0.5101], ["O", 0.9161, 0.4257, 0.4815], ["B", 0.4498, 0.6569, 0.8894], ["Nb", 0.1651, 0.7678, 0.926], ["O", 0.294, 0.7158, 0.4679], ["Nb", 0.1344, 0.4763, 0.7933], ["O", 0.111, 0.0781, 0.9026], ["B", 0.315, 0.8261, 0.9645], ["Nb", 0.0604, 0.2508, 0.9087], ["B", 0.8517, 0.1169, 0.8985], ["O", 0.0697, 0.3925, 0.7591], ["O", 0.031, 0.87, 0.7711], ["O", 0.7518, 0.5049, 0.4627], ["O", 0.1893, 0.2309, 0.7176], ["O", 0.3818, 0.8781, 0.8172], ["O", 0.572, 0.7652, 0.9706], ["O", 0.5922, 0.6057, 0.8312], ["O", 0.2494, 0.5471, 0.7775], ["B", 0.9187, 0.8175, 0.4699], ["O", 0.9875, 0.7382, 0.835], ["O", 0.764, 0.2558, 0.7055], ["O", 0.9232, 0.4922, 0.947], ["O", 0.4358, 0.8245, 0.4546], ["O", 0.2612, 0.2104, 0.834], ["O", 0.3802, 0.2353, 0.7199], ["O", 0.0046, 0.2691, 0.4697], ["O", 0.4894, 0.4883, 0.9524], ["B", 0.9077, 0.3162, 0.4731], ["O", 0.8008, 0.0894, 0.8677], ["O", 0.642, 0.5948, 0.961], ["O", 0.3427, 0.6591, 0.5416], ["O", 0.3694, 0.7738, 0.6689], ["Nb", 0.0714, 0.2333, 0.7482], ["O", 0.7261, 0.9244, 0.9557], ["O", 0.4219, 0.0111, 0.4617], ["O", 0.07, 0.734, 0.9609], ["Nb", 0.2958, 0.2215, 0.9612], ["O", 0.5657, 0.0741, 0.9826], ["O", 0.4452, 0.6734, 0.6145], ["B", 0.5505, 0.5692, 0.9415], ["O", 0.1695, 0.6601, 0.5139], ["O", 0.9454, 0.2604, 0.7208], ["O", 0.3791, 0.8609, 0.9913], ["O", 0.3884, 0.3375, 0.7742], ["O", 0.6011, 0.8657, 0.8456], ["O", 0.3138, 0.3468, 0.9846], ["O", 0.2069, 0.739, 0.7939], ["O", 0.3763, 0.3094, 0.4482], ["O", 0.3795, 0.8953, 0.5098], ["B", 0.4357, 0.2818, 0.7477], ["O", 0.4291, 0.0082, 0.7264], ["O", 0.631, 0.5772, 0.4194], ["O", 0.5035, 0.0168, 0.8495], ["O", 0.3759, 0.8687, 0.5924], ["Nb", 0.4407, 0.0756, 0.6839], ["Nb", 0.7001, 0.9132, 0.7625], ["B", 0.4196, 0.369, 0.473], ["B", 0.848, 0.5058, 0.4799], ["Nb", 0.7466, 0.1603, 0.8265], ["O", 0.7306, 0.8286, 0.7222], ["Nb", 0.6562, 0.1849, 0.7301], ["O", 0.857, 0.5631, 0.7577], ["O", 0.8124, 0.2743, 0.4699], ["O", 0.2184, 0.2512, 0.9214], ["O", 0.8554, 0.479, 0.8317], ["B", 0.4015, 0.7319, 0.4698], ["O", 0.1149, 0.2226, 0.795], ["O", 0.1907, 0.1579, 0.9931], ["O", 0.1525, 0.6095, 0.4499], ["O", 0.1906, 0.6295, 0.9048], ["O", 0.9321, 0.5934, 0.8724], ["O", 0.6658, 0.0179, 0.814], ["O", 0.5519, 0.5752, 0.5357], ["O", 0.4837, 0.4583, 0.4648], ["O", 0.8704, 0.8897, 0.4468], ["Nb", 0.4936, 0.079, 0.9355], ["O", 0.6289, 0.0991, 0.4436], ["B", 0.8371, 0.6874, 0.509], ["O", 0.3818, 0.481, 0.5678], ["B", 0.8392, 0.4514, 0.9299], ["B", 0.5924, 0.9718, 0.8362], ["O", 0.3438, 0.6134, 0.7201], ["O", 0.4275, 0.3822, 0.9045], ["O", 0.0198, 0.6488, 0.7535], ["O", 0.6449, 0.3061, 0.9173], ["O", 0.0462, 0.4008, 0.9111], ["B", 0.408, 0.4534, 0.9297], ["O", 0.862, 0.7882, 0.5001], ["O", 0.639, 0.0479, 0.9181], ["O", 0.339, 0.8166, 0.7454], ["O", 0.5392, 0.6041, 0.6809], ["Nb", 0.3353, 0.5916, 0.5942], ["Nb", 0.5452, 0.3074, 0.8799], ["O", 0.4598, 0.2282, 0.956], ["B", 0.8401, 0.4602, 0.7509], ["O", 0.2882, 0.5374, 0.4888], ["O", 0.4484, 0.2977, 0.8331], ["Nb", 0.3939, 0.6369, 0.6727], ["B", 0.5558, 0.5049, 0.8317], ["O", 0.3013, 0.138, 0.6762], ["O", 0.3049, 0.5503, 0.6433], ["O", 0.8894, 0.6026, 0.4925], ["Nb", 0.5839, 0.7502, 0.8117], ["O", 0.8409, 0.9409, 0.7794], ["Nb", 0.465, 0.9118, 0.5523], ["B", 0.0425, 0.1678, 0.4623], ["O", 0.921, 0.1964, 0.8993], ["O", 0.1009, 0.5022, 0.9636], ["B", 0.9905, 0.6341, 0.8449]]}, "definitions": "The barrier for holes is the channel's valence edge less the insulator's, and that for electrons is the insulator's conduction edge less the channel's. By our own rule, the glass's valence edge passes over one filled level for every 20 anions, which in oxides usually puts it 0.2 to 0.7 eV under the highest, and with nitrogen can put it further. Its conduction edge passes over up to as many empty levels that are spread over fewer than ten atoms.", "notes_on_the_results": {"caveats": ["The channel has next to no gap in this calculation, and any that the real one has would lower the barrier for electrons."]}, "run_times": ["r²SCAN and HSE06 on the channel's crystal in our DFT code (8 atoms): 296 s on 16 vCPUs (Intel Xeon).", "melt, quench and vibrations of the glass with PET-MAD, 6 runs (116 atoms): 2,376 to 4,167 s each on 4 vCPUs (AMD EPYC).", "r²SCAN relaxation of the glass in our DFT code, 6 runs (116 atoms): 283 to 1,138 s each on 16 vCPUs (AMD EPYC, Intel Xeon).", "levels of the glass in our DFT code, once with HSE06 and twice with dielectric-dependent PBE0, 6 runs (116 atoms): 295 to 1,042 s each on 16 vCPUs (AMD EPYC, Intel Xeon).", "melt and quench of the insulator on the channel with PET-MAD, 10 runs (280 atoms): 1,260 to 12,471 s each on 16 vCPUs (AMD EPYC).", "r²SCAN relaxation of the stack in our DFT code, 10 runs (280 atoms): 520 to 901 s each on 16 vCPUs (AMD EPYC, Intel Xeon)."]}